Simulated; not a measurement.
{"formula": "La2Pd3", "space_group": "Cmce", "property": "relaxed structure and formation energy", "method": {"name": "r²SCAN", "program": "dft", "known_error": "On alloys and other crystals with few anions or none in our tests, it missed measured formation enthalpies by 0.05 eV per atom and volumes by 1.5% on average. Its competing phases and elements may have used any of our builds. Put on one zero, their energies agreed within 0.13 meV per atom in nine of ten, but about one magnetic run in fifty ended in another state."}, "notes": ["A learned potential took the relaxation's first steps, and DFT finished it. No distortion of lower symmetry was looked for, except any that an order of spins or orbitals brings, so the crystal may be unstable against one.", "The hull is built from a list of measured and predicted phases of these elements, in the same method. Most of those were relaxed by a learned potential and then loosely by DFT, which in a few left the potential's cell as it was.", "In our tests the cohesive energies of 22 transition metals missed by 0.4 eV per atom on average, and a compound carries its elements' errors in proportion.", "The states at the Fermi level are averaged over about 0.1 eV.", "A label such as Pd1 counts that element's sites, in the structure's order.", "Our list of phases has no other structure of this formula, so none was compared."], "values": {"formation_energy_eV_per_atom": -0.801, "energy_above_hull_meV_per_atom": 72, "cohesive_energy_eV_per_atom": 4.83, "band_gap_eV": 0.0, "states_at_fermi_level_per_eV_per_atom": 0.61, "unenhanced_sommerfeld_coefficient_mJ_per_K2_per_mol_of_atoms": 1.43, "density_g_per_cm3": 8.74, "volume_Å3_per_atom": 22.68, "magnetic_order": "none", "dimensions_of_bonding": 3, "is_polar": false, "nearest_neighbours_Å": {"Pd–Pd": 2.76, "La–Pd": 2.98}, "neighbours": {"La": "9 Pd at 2.98 to 3.37 Å and 5 La (1 at 3.34, 2 at 3.69 and 2 at 3.88 Å) [1 more Pd at 3.83 Å]", "Pd1": "4 Pd at 2.76 Å and 6 La (4 at 3.25 and 2 at 3.31 Å)", "Pd2": "4 Pd (2 at 2.76 and 2 at 2.79 Å) and 6 La (2 at 2.98, 2 at 3.08 and 2 at 3.37 Å)"}, "lowest_mixture_of_other_formulas": [{"formula": "La3Pd5", "space_group": "Fdd2", "share_of_atoms": 0.8, "formation_energy_eV_per_atom": -0.879, "structure_is_by_analogy": true}, {"formula": "LaPd", "space_group": "Cmcm", "share_of_atoms": 0.2, "formation_energy_eV_per_atom": -0.844, "structure_is_from": "the Materials Project"}], "energy_above_that_mixture_meV_per_atom": 72}, "structure": {"cell": {"a": 5.574, "b": 9.296, "c": 8.754}, "sites": [["La", "8f", 0, 0.1558, 0.4045], ["Pd", "4a", 0, 0, 0], ["Pd", "8e", 0.25, 0.3992, 0.25]], "relaxed_in": "r²SCAN", "before_relaxation": {"source": "a calculated one from the Alexandria database", "space_group": "Cmce", "cell": {"a": 5.62, "b": 9.352, "c": 8.757}, "sites": [["La", "8f", 0, 0.1563, 0.4051], ["Pd", "4a", 0, 0, 0], ["Pd", "8e", 0.25, 0.3992, 0.25]]}}, "notes_on_the_results": {"notes": ["The formation energy is relative to double hcp La and fcc Pd (ferromagnetic in r²SCAN, unlike the real metal; the moments lower that metal by about 10 meV per Pd atom).", "No lower state came from starting with parallel or opposed spins."]}, "run_times": {"relaxation_and_ground_state": ["The learned potential PET-MAD, first guess at the structure, which DFT may not use (10 atoms): 10 s on 4 vCPUs (AMD EPYC).", "r²SCAN single point, 8 runs (10 atoms): from 11 s (48 k-points, spin-polarised) to 29 s (144 k-points, spin-polarised, light settings) on 4 vCPUs (AMD EPYC), summing to 2.6 min.", "r²SCAN single point, 3 runs (spin-polarised, light settings): from 8 s (10 atoms, 144 k-points) to 14 s (20 atoms, 72 k-points) on 16 vCPUs (AMD EPYC), summing to 35 s.", "r²SCAN relaxation (10 atoms, 180 k-points, 7 steps): 13 s on 16 vCPUs (AMD EPYC).", "r²SCAN single point with band energies (10 atoms, 180 k-points, bands at 188 k-points): 14 s on 16 vCPUs (AMD EPYC).", "Together these used 28 vCPU-minutes."]}}